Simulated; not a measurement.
{"formula": "InTeBr", "space_group": "P2_1/c", "property": "Bader charges", "method": {"name": "r²SCAN+rVV10, with Bader's analysis of the density", "program": "our DFT code", "known_error": "In our tests on over 100 crystals, our DFT code's and VASP's mean charges of an element differed by 0.01 e in the median, and by about 0.3 e at most, in perchlorates, where our DFT code's match a calculation with all the electrons."}, "notes": ["A Bader charge is not an oxidation state: in a salt it's usually smaller, and in an alloy it also counts how the atoms share the space.", "Our own script averages the atoms' charges, and gives any maximum of the density on a bond between two like atoms of a non-metal or metalloid to those atoms.", "The values leave out spin–orbit coupling.", "The remaining notes are on the crystal's structure and ground state.", "The gap in r²SCAN+rVV10 is typically 20 to 30% too narrow, by our tests.", "With spin–orbit coupling a gap in r²SCAN+rVV10 is usually too narrow, so it needn't be nearer the real one than the gap without."], "structure": {"cell": {"a": 7.361, "b": 7.608, "c": 8.395, "beta": 117.54}, "sites": [["In", "4e", 0.0223, 0.2001, 0.382], ["Te", "4e", 0.2208, 0.6294, 0.9419], ["Br", "4e", 0.3168, 0.0994, 0.0828]], "relaxed_in": "r²SCAN+rVV10", "starting_structure": "a measured one from the Crystallography Open Database"}, "values": {"mean_charges_e": {"In": 0.99, "Te": -0.4, "Br": -0.59}, "mean_basin_volumes_Å3": {"In": 22.2, "Te": 41.1, "Br": 40.7}}, "ground_state": {"method": "r²SCAN+rVV10", "program": "our DFT code", "energy_above_hull_meV_per_atom": 0, "magnetic_order": "none"}, "run_times": {"this_property": ["Our DFT code, r²SCAN+rVV10 single point with Bader charges (12 atoms, 96 k-points): 14 s on 16 vCPUs (AMD EPYC)."]}}